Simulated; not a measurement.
{"formula": "Bi12SiO20", "space_group": "I23", "property": "the elastic constants, and the bulk, shear and Young's moduli", "method": {"name": "small strains, starting from the crystal as relaxed in rVV10", "program": "VASP 6.6.1", "run_in": "rVV10", "as_run": ["VASP strained the relaxed crystal, in rVV10."], "in_general": "The cell is strained slightly along each independent direction, its atoms are relaxed, and the elastic constants are read from the stresses, in the ground state's own method and magnetic order. The moduli are Hill's means for a dense polycrystal at 0 K. They say how a perfect crystal gives at first, and nothing of when it yields or breaks. Our DFT code, VASP or ABINIT gives the forces and stresses, and our own scripts fit the constants to them. Outside our DFT code they also relax the atoms, and they correct VASP's stress for its cutoff."}, "notes": ["VASP strained the relaxed crystal, in rVV10."], "values": {"bulk_modulus_in_GPa": 62, "shear_modulus_in_GPa": 32, "Young's_modulus_in_GPa": 82}, "structure": {"cell": {"a": 10.242}, "sites": [["Bi", "24f", 0.0135, 0.176, 0.3176], ["Si", "2a", 0, 0, 0], ["O", "8c", 0.197, 0.197, 0.197], ["O", "8c", 0.4058, 0.4058, 0.4058], ["O", "24f", 0.0138, 0.3679, 0.7567]], "relaxed_in": "rVV10", "starting_structure": "a measured one from the Crystallography Open Database"}, "notes_on_the_results": {"notes": ["Elastic constants in GPa (atoms relaxed under strains of about 1%): C₁₁ = 123, C₁₂ = 31.0, C₄₄ = 25.4.", "A polycrystal, by Hill's mean: bulk modulus 61.7 GPa, shear modulus 32.3 GPa, Young's modulus 82.5 GPa, Poisson's ratio 0.28."]}, "run_times": {"this_calculation": ["The learned potential PET-OMat, finite-difference Hessian to precondition DFT's relaxation, 3 runs (33 atoms): 11 to 15 s each on 4 vCPUs (AMD EPYC), summing to 40 s.", "VASP, rVV10 relaxation in a fixed cell for the elastic constants, 3 runs (33 atoms, 32 k-points): from 4.6 min (2 steps) to 23 min (6 steps) on 32 vCPUs, summing to 43 min.", "Together these used 23 vCPU-hours."]}}